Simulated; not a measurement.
{"formula": "Ra2PoO", "space_group": "P4/nmm", "property": "Bader charges", "method": {"name": "r²SCAN+rVV10, with Bader's analysis of the density", "program": "our DFT code", "known_error": "In our tests on over 100 crystals, our DFT code's and VASP's mean charges of an element differed by 0.01 e in the median, and by about 0.3 e at most, in perchlorates, where our DFT code's match a calculation with all the electrons."}, "notes": ["Sites are numbered by element in the order of the structure's list, and are given only where an element's atoms differ by 0.05 e or more.", "A Bader charge is not an oxidation state: in a salt it's usually smaller, and in an alloy it also counts how the atoms share the space.", "Our own script averages the atoms' charges, and gives any maximum of the density on a bond between two like atoms of a non-metal or metalloid to those atoms.", "The values leave out spin–orbit coupling.", "The remaining notes are on the crystal's structure and ground state.", "Nearly all the compounds of Po and Ra from which the hull is built are copies of like elements' compounds, so a missing competing phase is likelier than usual.", "Without spin–orbit coupling, the gap in r²SCAN+rVV10 of a compound of Pb, Bi or Po can be far wider than the real one, as it is in PbTe and Bi₂Te₃.", "With spin–orbit coupling a gap in r²SCAN+rVV10 is usually too narrow, so it needn't be nearer the real one than the gap without."], "values": {"mean_charges_e": {"Ra": 1.45, "Po": -1.4, "O": -1.51}, "charges_of_unlike_sites_e": {"Ra1": 1.49, "Ra2": 1.42}, "mean_basin_volumes_Å3": {"Ra": 32.4, "Po": 60.6, "O": 17.2}}, "structure": {"origin_choice": 2, "cell": {"a": 5.239, "c": 10.386}, "sites": [["Ra", "2a", 0.75, 0.25, 0], ["Ra", "2c", 0.25, 0.25, 0.3315], ["Po", "2c", 0.25, 0.25, 0.704], ["O", "2c", 0.25, 0.25, 0.0891]], "relaxed_in": "r²SCAN+rVV10", "starting_structure": "a guess, made by putting other elements into another crystal's structure, with its cell estimated from like compounds, by learned potentials and a fit to DFT's volumes"}, "ground_state": {"method": "r²SCAN+rVV10", "program": "our DFT code", "energy_above_hull_meV_per_atom": 0, "magnetic_order": "none"}, "run_times": {"this_property": ["Our DFT code, r²SCAN+rVV10 single point with Bader charges (8 atoms, 128 k-points): 61 s on 4 vCPUs (Intel Xeon)."]}}